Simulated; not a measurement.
{"formula": "Sr6Al7O16F", "space_group": "I-42d", "property": "point defect", "of": {"defect": "interstitial O"}, "method": {"name": "HSE06 supercell at one k-point, with the atoms held where r²SCAN left them after a search in PBEsol, and corrected for its size", "program": "VASP 6.6.1, with our DFT code for the band gap and the permittivities, and pydefect 0.10.1 for the correction"}, "notes": ["Charges from +2 to −2 were calculated, in a supercell of 60 atoms whose images lie 10.7 Å apart. There, at one mean-value k-point, away from Γ, VASP relaxed 22 defect structures with PBEsol, and then, with r²SCAN, the best at each charge that the defect held. A relaxation stops, often at its first step in the second functional, once it is predicted to gain under 4 meV more in the first or 8 meV in the second, and that gain is counted. One that runs out of steps may have up to 50 meV left. The size correction (after Kumagai and Oba) uses a static permittivity of 9.0 to 9.4 by axis.", "Each charge's spin was chosen at a k-point that splits degenerate levels, and in PBEsol unless another came close there, so a higher one may be the true one. Only its likeliest places were calculated, so a lower one may have been missed. Only the nearest neighbours are listed, so longer bonds may be left out.", "The remaining notes are on the crystal's structure and ground state.", "The gap in r²SCAN is typically 20 to 30% too narrow, by our tests."], "caution": "Some of these results are doubtful; see the notes after them.", "values": {"host_band_gap_eV": 5.26, "stable_charges": null, "transition_levels": [{"charges": "+1/0", "above_valence_band_eV": null, "below_conduction_band_eV": null}, {"charges": "0/-1", "above_valence_band_eV": null, "below_conduction_band_eV": null}, {"charges": "-1/-2", "above_valence_band_eV": null, "below_conduction_band_eV": null}]}, "structure": {"cell": {"a": 12.376, "c": 12.187}, "sites": [["Sr", "8c", 0, 0, 0.2993], ["Sr", "8d", 0.1057, 0.25, 0.125], ["Sr", "8d", 0.6403, 0.25, 0.125], ["Al", "4a", 0, 0, 0], ["Al", "8d", 0.3731, 0.25, 0.125], ["Al", "16e", 0.0163, 0.7301, 0.392], ["O", "16e", 0.0378, 0.2021, 0.7262], ["O", "16e", 0.048, 0.6021, 0.3373], ["O", "16e", 0.0669, 0.1907, 0.3119], ["O", "16e", 0.1474, 0.7153, 0.8309], ["F", "4b", 0, 0, 0.5]], "relaxed_in": "r²SCAN", "starting_structure": "a guess, made by putting other elements into another crystal's structure, and relaxing or resizing it with learned potentials"}, "ground_state": {"method": "r²SCAN", "program": "our DFT code", "energy_above_hull_meV_per_atom": 1, "magnetic_order": "none"}, "notes_on_the_results": {"notes": ["VASP then ran HSE06 on four of the defect's structures and on the perfect cell, with the atoms held. Those are the states that were stable in r²SCAN or might become so, and the hybrid hasn't tested any other charge. The valence-band top is the perfect cell's highest level, moved by r²SCAN's step from its k-point to the true top, and the gap of 5.3 eV is HSE06's by our DFT code.", "The study in r²SCAN has these doubts. A separate search, for the crystal's doping limits, found this defect lower, with a formation energy at the valence-band top of 4.37 eV at a charge of −1. So which charges are stable isn't settled, nor is any level or energy that this undercuts. The hybrid ran only on its structures, so a level beside a charge of 0, −1 and −2 isn't settled here either.", "As the Fermi level rises through the gap, the defect's charge seems to go from +1 to 0, then −1, then −2. (+1/0) isn't settled, and came out 0.36 eV above the valence-band top and 4.90 eV below the conduction-band bottom. (0/−1) isn't settled, and came out 3.13 eV above the valence-band top and 2.13 eV below the conduction-band bottom. (−1/−2) isn't settled, and came out 3.21 eV above the valence-band top and 2.06 eV below the conduction-band bottom.", "Counting from the valence-band top, the study from r²SCAN's energies, in the same gap, has (+1/0) at 0.70 eV; (0/−1) at 2.92 eV; (−1/−2) at 3.14 eV. Not all of that study's levels are settled.", "At a charge of −2, it has 3 Sr at 2.33 to 2.74 Å, and one Sr atom has moved 0.8 Å towards it. At a charge of −1, with one unpaired electron and 96% of the atoms' spin on two O, it has 1 Al at 1.95 Å, 1 O at 2.17 Å and 2 Sr at 2.45 to 2.62 Å. At a charge of 0, it has 1 O at 1.52 Å. At a charge of +1, with one unpaired electron and 84% of the atoms' spin on two O, it has 1 O at 1.44 Å.", "At a charge of +1, HSE06 leaves a force of 2.7 eV/Å, net of any in the perfect cell, on an atom, so that state might gain up to some tenths of an eV by relaxing.", "HSE06 often makes so wide a gap too narrow, by a few tenths of an eV or, in the widest, by over 2 eV, so levels may lie further from one edge or both than is given, and one just inside the true gap may be missed."], "on_the_method": {"known_error": "This sort of defect wasn't checked systematically, but donors' levels deeper than 0.1 eV were 0.3 eV from measured ones on average, and anion vacancies' 0.5 eV."}}, "run_times": {"this_property": ["Our DFT code, r²SCAN single point (60 atoms, 16 k-points): 46 s on 4 vCPUs (Intel Xeon).", "Our DFT code, HSE06 single point (60 atoms, 2×2×2 k-mesh): 3.4 min on 32 vCPUs (Intel Xeon).", "Our DFT code, r²SCAN single point with band energies (60 atoms, 3×3×3 k-mesh, bands at 4 k-points): 20 s on 16 vCPUs (Intel Xeon).", "Our DFT code, r²SCAN DFPT Γ-point phonons, permittivity and Born charges with their ground state (60 atoms, 16 k-points, further k-points of its own for the field's response): 4.0 min on 16 vCPUs (Intel Xeon).", "pydefect, finite-size charge corrections, 21 runs: 2 to 4 s each on 4 vCPUs, summing to 55 s.", "Its runs, timed or not, include those on the perfect crystal, and the semilocal search for the defect's structures."]}}